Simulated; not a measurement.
{"fragment": "CH3", "formula": "CH3", "covered_by": "CH3CH(CH3)O*, 5 in the cell, or 3.6 a nm²", "face": "Al₃Ti(110)", "about": "Part of a network of reactions for the thermal atomic layer deposition of Al3Ti on itself. The slab was cut from the crystal at rev-vdW-DF2's lattice (a = 3.833, c = 8.610 Å), and is 8.1 Å thick, with its lowest 57% of atoms held and Al outermost. In rev-vdW-DF2 it had the lowest surface energy of 23 endings of 9 low-index faces that aren't polar, each in its smallest cell, at chemical potentials midway between those of the film's equilibria with its two neighbouring solids. In rev-vdW-DF2's tests of this slab with Cl, CO and an adatom, a finer k-mesh than the energies' moved an energy of adsorption by up to 0.03 eV (1.9%), a wider cell (where the site was the same) by 0.007 eV (0.5%), and more held layers by 0.07 eV (4.5%), where the percentages are of those energies' mean size.", "method": "Plane-wave PAW DFT in our DFT code. rev-vdW-DF2 made the structures and vibrations, from starts that learned potentials proposed, and r²SCAN+rVV10, optB88-vdW and RPBE are single points on those structures. optB88-vdW is close kin to rev-vdW-DF2, so their agreement shows little. RPBE has no dispersion, so it binds large fragments too weakly, to the slab and to each other. A star marks what is adsorbed. Energies are electronic, with no zero-point energy unless they say so. PET-MAD ran with D3 dispersion. The slab is Al66Ti18, with its lowest 48 atoms held, in a cell of 1.40 nm² by 25 Å, with a dipole correction. Its k-mesh is 2×2 shifted for structures and 3×3 shifted for energies, which are extrapolated from a Gaussian smearing of 0.2 eV. Each energy had a search for lower electronic states. rev-vdW-DF2's also tested for a magnet, and the other methods have spin only where it found one. In a bond or a structure the slab's atoms are marked (s) and the layer's (l), and z is from the slab's highest atom under the layer alone. Atoms count as bonded within 1.22 times the sum of their covalent radii plus 0.1 Å, and hollows of different stacking aren't told apart. Wavenumbers are with the slab held still, so by the reduced mass the stretch of a bond to one of its atoms is too low, by up to about half where that atom is much the lighter. The layer is held still too, so the stretch of a heavy atom's bond to one of its light atoms can be several times too low. The layer's copies are spectators, and whatever the equation names is added to them. Every structure has that same count, which stay whole on the slab but are arranged anew, and its energy is taken against the layer alone, as its own search arranged it, which needn't be the lowest way. What is added can squeeze the spectators into the rest of a small cell, which can cost more than on a wide face at this coverage. Only a metal atom that is added, bare or in a complex, may bond to spectators, and not if one of its ligands is their like. Any other bond to one counts as another species, and so as another step. Whether such a layer would form, or last at a process's temperature, isn't tested here.", "the_layer_alone_in_rev-vdW-DF2": {"copies_by_their_bonds": {"O to 2 Al": 5}}, "known_errors": ["Against 9 binding energies of H, O and small molecules on Ru, Rh and Ir, derived from measurements, the mean absolute error was 0.33 eV (29% of the mean size) in rev-vdW-DF2, 0.49 (43%) in r²SCAN+rVV10, 0.33 (29%) in optB88-vdW and 0.29 (25%) in RPBE. In rev-vdW-DF2, all of them were too strong. RPBE's error is mostly that of NH₃ and two alkanes, which it binds too weakly or not at all. In rev-vdW-DF2, 7 differences between them of over 0.2 eV (0.61 on average) were 25% off, and 100% had the right sign. So rev-vdW-DF2 missed our pass mark (0.2 eV and 25%, with differences under 50% off and 85% right in sign). Trends between faces are barely tested. No measured case had a halogen, a precursor or a large ligand, or was on Mo or a compound.", "That check is of clean faces. Among spectators only two values were checked, water's binding among O on Ru and CO's barrier to burning among O on Rh (with 0.44 of a layer, against the measured 0.5), and the mean absolute error was 0.18 eV (20% of the mean size) in rev-vdW-DF2, 0.33 (37%) in r²SCAN+rVV10, 0.18 (21%) in optB88-vdW and 0.27 (30%) in RPBE. These are too few for a pass.", "A lower arrangement may exist. A fragment that is no step's reactant has seldom had such a start.", "Of 161 random states and tops on covered faces, a search twice as long from another seed found one lower by over 0.1 eV for 29 (18%), by 1.12 eV at most, and only a higher one for 25. It found one for 1 of the 2 that had none.", "In 14 random cases with no spin in the narrower cells, VASP's r²SCAN+rVV10 gave the saddles' heights over their two ends within 0.008 eV of this program's on average (1.0% of their mean size), and 0.04 eV at worst."], "search": "The learned potential PET-MAD relaxed 68 starts, and then 32 changes to the lowest. Some were set aside, as a spectator broke up (5 starts). Another learned potential relaxed the lowest again. DFT relaxed 5 of the proposed structures.", "reaction": "CH3(g) → CH3*", "its_energy_eV": {"covered": {"rev-vdW-DF2": -1.92, "r²SCAN+rVV10": -1.78, "optB88-vdW": -1.97, "RPBE": -1.23, "range": "0.74 eV, 43% of their mean size (0.19 eV without RPBE)", "signs": "agree"}, "clean": {"rev-vdW-DF2": -1.94, "r²SCAN+rVV10": -1.76, "optB88-vdW": -1.95, "RPBE": -1.61}}, "rise_from_the_clean_face_eV": {"rev-vdW-DF2": 0.01, "r²SCAN+rVV10": -0.02, "optB88-vdW": -0.02, "RPBE": 0.38, "range": "0.40 eV, 372% of their mean size (0.03 eV without RPBE)", "signs": "too near zero to tell"}, "in_rev-vdW-DF2": {"bonded": "C to 1 Al", "bonded_on_the_clean_face": "C to 1 Al", "bonds_to_the_slab_Å": {"C1–Al(s)": [2.03]}, "own_bonds_Å": {"C1–H2": 1.1, "C1–H3": 1.1, "C1–H4": 1.1}, "bader_charge_e": -0.74, "bader_charges_e": {"C1": -0.66, "H2": -0.03, "H3": -0.02, "H4": -0.03}, "work_function_eV": {"the_layer_alone": 2.86, "with_it": 2.97}, "to_the_nearest_spectators_Å": ["H2–H(l) 2.21", "H3–H(l) 2.26", "H3–H(l) 2.34"], "structure_Å": "C1 0.00 0.00 2.24; H2 0.82 -0.68 2.52; H3 0.15 0.93 2.80; H4 -0.95 -0.45 2.57; Al(s) 0.03 0.26 0.23; H(l) 0.33 -2.78 3.01; H(l) -1.34 2.38 1.93; H(l) 2.26 1.88 2.45"}, "run_times": ["a search for a fragment's layers with the learned potential PET-MAD (216 atoms): 9,091 s on 16 vCPUs (AMD EPYC).", "anneals by molecular dynamics, and relaxations with a learned potential, and not DFT (139 atoms): 122 s on one shared H100.", "relaxations with a learned potential, and not DFT, 2 runs (139 to 143 atoms): 2 s each on one shared H100.", "rev-vdW-DF2 relaxation of a slab in our DFT code, 10 runs (139 to 143 atoms): 73 to 349 s each on 16 vCPUs (AMD EPYC, Intel Xeon).", "rev-vdW-DF2 single point on a slab in our DFT code, with a search for lower electronic states, 4 runs (139 to 143 atoms): 43 to 396 s each on 16 vCPUs (AMD EPYC, Intel Xeon).", "a search for a fragment's poses with the learned potential PET-MAD (88 atoms): 124 s on 16 vCPUs (AMD EPYC).", "a search for a fragment's poses among spectators with the learned potential PET-MAD (143 atoms): 848 s on 16 vCPUs (Intel Xeon).", "r²SCAN+rVV10 single point on a slab in our DFT code, with a search for lower electronic states, 2 runs (139 to 143 atoms): 112 to 133 s each on 16 vCPUs (AMD EPYC).", "optB88-vdW single point on a slab in our DFT code, with a search for lower electronic states, 2 runs (139 to 143 atoms): 75 to 128 s each on 16 vCPUs (Intel Xeon).", "RPBE single point on a slab in our DFT code, with a search for lower electronic states, 2 runs (139 to 143 atoms): 50 to 51 s each on 16 vCPUs (Intel Xeon).", "rev-vdW-DF2 force constants of an adsorbate by finite differences in our DFT code (143 atoms): 460 s on 16 vCPUs (AMD EPYC)."]}